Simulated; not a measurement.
{"formula": "Na2MgGeS4", "space_group": "I-4", "property": "refractive index and optical absorption", "method": {"name": "r²SCAN by independent particles, moved to HSE06's gap, without excitons, local fields, phonons or spin–orbit coupling", "program": "dft", "known_error": "In our tests on 54 crystals with direct gaps over 1.2 eV, it missed the refractive index measured below the gap by 3% on average, while Abbe numbers were about a quarter too high, and absorption near the edge was often only half the measured."}, "notes": ["The onsets share the error of HSE06's gap. In our tests on 150 semiconductors to which it gave 1 to 4 eV, HSE06 missed the measured gap by 0.3 eV on average, and was up to about 1 eV too narrow in ionic ones.", "The remaining notes are on the crystal's structure and ground state.", "The gap in r²SCAN is typically 20 to 30% too narrow, by our tests."], "structure": {"cell": {"a": 6.444, "c": 9.162}, "sites": [["Na", "2a", 0, 0, 0], ["Na", "2c", 0, 0.5, 0.25], ["Mg", "2b", 0, 0, 0.5], ["Ge", "2d", 0, 0.5, 0.75], ["S", "8g", 0.1895, 0.2762, 0.6227]], "relaxed_in": "r²SCAN", "starting_structure": "a calculated one from the Open Quantum Materials Database"}, "values": {"refractive_index_at_long_wavelengths": 2.01, "electronic_permittivity": 4.05, "refractive_index_at_589_nm": 2.09, "refractive_index_at_589_nm_by_polarisation": {"across c": 2.1, "along c": 2.06}, "birefringence_at_long_wavelengths": 0.038, "birefringence_at_589_nm": 0.038, "abbe_number": 19, "onset_of_direct_absorption_at_1_per_μm_eV": 4.08, "onset_above_band_gap_eV": 0.08, "onset_of_direct_absorption_at_10_per_μm_eV": 4.38, "direct_absorption_at_589_nm_per_μm": 0, "efficiency_of_an_ideal_solar_cell_0.5_μm_thick_by_direct_absorption_percent": 0.0}, "ground_state": {"method": "r²SCAN", "program": "dft", "energy_above_hull_meV_per_atom": 19, "magnetic_order": "none"}, "notes_on_the_results": {"notes": ["Every transition is moved up by 0.53 eV, which makes the least direct gap 3.99 eV, as in HSE06. That is also its band gap.", "The transition across r²SCAN's least direct gap, at Γ, is allowed: its Kane energy 2|p|²/m is 2.61 eV, as a mean over polarisations (0.00 across c and 7.8 along c).", "Some polarisation reaches 1 per μm at 4.01 eV, and at 4.28 eV all of them do, a spread of 0.28 eV. By axis, it is first reached at 4.28 eV across c and 4.01 eV along c.", "Up to 11 eV, the mean ε₂, smoothed by 0.1 eV, has peaks of 3.6 at 4.8 eV, 7.1 at 6.3 eV, 7.8 at 7.2 eV and 6.1 at 9.0 eV."]}, "run_times": {"this_property": ["HSE06 single point with band energies (8 atoms, 3×3×3 k-mesh, bands at 6 k-points): 9 s on 16 vCPUs (AMD EPYC).", "r²SCAN single point with independent-particle optics (8 atoms, 108 k-points, 54-point k-mesh for the optics, 69 bands, k·p interpolation between the k-points): 38 s on 4 vCPUs (Intel Xeon).", "r²SCAN single point with independent-particle optics (8 atoms, 108 k-points, 1 k-point for the optics, 17 empty bands): 14 s on 4 vCPUs (Intel Xeon).", "Together these used 5.9 vCPU-minutes."]}}